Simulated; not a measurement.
{"formula": "CdGa2SnAs4", "space_group": "I-42m", "property": "a calculation that gave no result", "of": {"calculation": "a search for hops corrected by DFT", "settings": {"ion": "As", "by": "vacancy", "directions": 3}}, "method": {"name": "a search for hops corrected by DFT, for the crystal as relaxed in r²SCAN+rVV10", "program": "UPET 0.3.1, and the DFT code"}, "notes": ["The remaining notes are on the crystal's structure and ground state.", "The ground state's two gaps alone don't show whether spin–orbit coupling has inverted the bands.", "With spin–orbit coupling a gap in r²SCAN+rVV10 is usually too narrow, unless the bands are inverted, so it needn't be nearer the real one than the gap without."], "caution": "The crystal's structure or ground state is in some doubt; see the notes after the results.", "structure": {"cell": {"a": 5.852, "c": 11.732}, "sites": [["Cd", "2a", 0, 0, 0], ["Ga", "4d", 0, 0.5, 0.25], ["Sn", "2b", 0, 0, 0.5], ["As", "8i", 0.2502, 0.2502, 0.1346]], "relaxed_in": "r²SCAN+rVV10", "starting_structure": "a calculated one from the Alexandria database"}, "ground_state": {"method": "r²SCAN+rVV10", "program": "dft", "energy_above_hull_meV_per_atom": 24, "magnetic_order": "none"}, "notes_on_the_results": {"notes": ["No barrier is given for As by vacancies in all three directions, since DFT didn't settle the saddle in 10 steps from the learned potential's structure. The search ran in the learned potential PET-MAD, in a supercell of 64 atoms that repeats every 11.7 Å, with the crystal's lattice held. The vacancy is made by removing As³⁻, against a uniform background charge. The crystal's gap is too narrow to tell whether the vacancy keeps that charge, or passes some of it to the bands. Energies are counted from the vacancy's lowest form, and the potential's values, with the same correction for the cell's size, are in brackets. Those values and all of the potential's other figures below come from structures that the potential relaxed and DFT didn't. The hops calculated in r²SCAN+rVV10 are one of 4.30 Å along ⟨201⟩, with its saddle at 1.70 eV (2.17); one of 3.99 Å along ⟨201⟩, at 1.73 eV (1.80). DFT's steps broke off before they had settled the saddle at 1.73 eV and the saddle at 1.70 eV, so each of those energies is only the last step's, and is no result. The potential's own energies, on structures that it relaxed and DFT didn't, give 2.17 eV. Taken as they stand, DFT's give a path in all three directions at 1.73 eV, which includes −0.01 eV for the cell's size, from structures that the potential relaxed and DFT didn't. That figure comes from a run that broke down, so it is no result. In the supercell the potential has 1.82 eV for the saddle that limits its own easiest path, and on the same structures, with no atom moved, a second potential, PET-OMat, has 1.20 eV.", "The remaining notes are on the crystal's structure and ground state.", "In r²SCAN+rVV10, a gap as narrow as this crystal's is often half the real one, or less."]}, "run_times": {"this_calculation": ["The learned potential PET-MAD, relaxations and nudged elastic bands for a vacancy's hops, then single points of the smaller cell in PET-OMat (63 atoms, at least 7 paths, minima and saddles relaxed again with 319 atoms): 9.7 min on 16 vCPUs (Intel Xeon).", "The learned potential PET-MAD, finite-difference Hessian to precondition DFT's steps, 3 runs (63 atoms): 55 to 63 s each on 4 vCPUs (AMD EPYC), summing to 2.9 min.", "r²SCAN+rVV10 single point, 24 runs (63 atoms, 4 k-points, charged cell): 12 to 50 s each on 16 vCPUs, summing to 9.8 min.", "Together these used 5.4 vCPU-hours."]}}